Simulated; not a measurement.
{"formula": "Sr2Ag4Sn3Ge", "space_group": "P-4m2", "property": "electric field gradients and quadrupole couplings", "method": {"name": "r²SCAN", "program": "dft", "known_error": "In our tests on 74 crystals, 83 quadrupole couplings of various elements lay typically 10% from the measured ones, and within 25% four times in five, though small ones can be far off."}, "notes": ["The gradients are for atoms at rest. Vzz is the tensor's principal value of largest size. A coupling is the size of eQVzz/h, for the isotope's tabulated quadrupole moment Q (Stone, IAEA, INDC(NDS)-0833, 2021). A site's number counts its element's sites in the structure's order.", "Spin–orbit coupling is left out, which can move the gradients at and beside Sn. In our tests it moved some heavy elements' by next to nothing, and Bi's in Bi₂Se₃ by over half."], "values": {"sites": {"Sr": {"Vzz_1e21_V_per_m2": 1.97, "asymmetry": 0.18, "isotope": "87Sr", "quadrupole_coupling_size_MHz": 14.5, "highest_NQR_line_MHz": 2.42}, "Ag1": {"Vzz_1e21_V_per_m2": -0.81, "asymmetry": 0.0}, "Ag2": {"Vzz_1e21_V_per_m2": -0.78, "asymmetry": 0.0}, "Ag3": {"Vzz_1e21_V_per_m2": -1.9, "asymmetry": 0.54}, "Sn1": {"Vzz_1e21_V_per_m2": -14.0, "asymmetry": 0.0}, "Sn2": {"Vzz_1e21_V_per_m2": 2.12, "asymmetry": 0.21}, "Ge": {"Vzz_1e21_V_per_m2": -8.51, "asymmetry": 0.0, "Vzz_axis": "along c", "isotope": "73Ge", "quadrupole_coupling_size_MHz": 40.3, "highest_NQR_line_MHz": 6.72}}}, "structure": {"cell": {"a": 4.632, "c": 11.511}, "sites": [["Sr", "2g", 0, 0.5, 0.251], ["Ag", "1a", 0, 0, 0], ["Ag", "1b", 0.5, 0.5, 0], ["Ag", "2g", 0, 0.5, 0.6309], ["Sn", "1c", 0.5, 0.5, 0.5], ["Sn", "2g", 0, 0.5, 0.8663], ["Ge", "1d", 0, 0, 0.5]], "relaxed_in": "r²SCAN", "starting_structure": "a calculated one from the Alexandria database"}, "ground_state": {"method": "r²SCAN", "program": "dft", "energy_above_hull_meV_per_atom": 55, "magnetic_order": "none"}, "notes_on_the_results": {"notes": ["By Löwdin's projections, Ge's p orbital along the axis of Vzz holds 1.13 electrons, and the two across it 0.89 each on average. These counts move charge from anions to cations, so they compare only between sites with like neighbours, and to about 0.03 electron. In our tests such counts followed large changes of a gradient, but not always those of about 10%.", "At Sr, Ag1, Ag2, Ag3, Sn1 and Sn2, a coarser mesh of k-points may change the gradient by up to a quarter, or by 0.04 × 10²¹ V/m² where it is small."]}, "run_times": {"this_property": ["r²SCAN single point with electric field gradients, 2 runs (10 atoms): 16 s (768 k-points) and 17 s (1,620 k-points) on 16 vCPUs (AMD EPYC).", "r²SCAN single point (10 atoms, 384 k-points): 58 s on 4 vCPUs (AMD EPYC).", "Together these used 13 vCPU-minutes."]}}